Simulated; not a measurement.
{"formula": "Sc2InS", "space_group": "R3m", "property": "phonon-limited electrical resistivity", "method": {"name": "Harmonic phonons and their coupling to the electrons by linear response in r²SCAN, without spin–orbit coupling, and then the Boltzmann equation, whose result our own script scales to the converged plasma energy", "program": "dft", "known_error": "In our tests it gave 0.35 to 1.6 times the measured resistivities of 37 compounds, and typically 0.85 times."}, "notes": ["The mesh of phonons stands for a supercell 11 Å wide. The electrons' smearing of 0.4 eV, with which the phonons were calculated, can hide a weak charge-density wave. For the sums over the Fermi surface, the phonons and their coupling were interpolated onto a much denser mesh.", "The resistivity that is given without an axis is the inverse of the conductivity's mean over directions, the mean free path is a mean too, and the plasma energy a root mean square.", "The wire is a square one along the best of three directions at right angles, whose walls scatter every electron diffusely. Wires in other directions may differ: in our two tests on cubic metals, they gave up to 7% more in NiAl, and about twice as much in ReO₃.", "In our tests on 20 superconductors, λ in r²SCAN was typically 1.5 times the value inferred from experiment."], "caution": "Some of these results are doubtful; see the notes after them.", "structure": {"cell": {"a": 3.55, "c": 23.085}, "sites": [["Sc", "3a", 0, 0, 0], ["Sc", "3a", 0, 0, 0.2041], ["In", "3a", 0, 0, 0.4352], ["S", "3a", 0, 0, 0.6031]], "relaxed_in": "r²SCAN", "starting_structure": "a calculated one from the Alexandria database"}, "values": {"resistivity_300K_microohm_cm": 33, "resistivity_by_axis_300K_microohm_cm": {"a": 27, "c": 59}, "resistivity_rise_300K_percent_per_K": 0.36, "resistivity_77K_microohm_cm": 5.9, "resistivity_of_8nm_wire_along_best_of_three_axes_300K_microohm_cm": 41, "current_weighted_mean_free_path_300K_nm": 6.6, "drude_lifetime_300K_fs": 12, "electronic_thermal_conductivity_by_wiedemann_franz_300K_W_per_m_K": 22, "plasma_energy_eV": 3.5, "plasma_energy_by_axis_eV": {"a": 3.9, "c": 2.3}, "root_mean_square_fermi_speed_1e6_m_per_s": 0.46, "states_of_both_spins_at_fermi_level_per_eV_per_atom": 0.46, "electron_phonon_coupling_lambda": 0.31, "transport_electron_phonon_coupling": 0.37, "phonon_energy_below_which_half_of_the_transport_coupling_lies_meV": 9.2, "phonon_energy_below_which_half_of_the_resistivity_at_77K_lies_meV": 7.2}, "ground_state": {"method": "r²SCAN", "program": "dft", "energy_above_hull_meV_per_atom": 55, "magnetic_order": "none"}, "notes_on_the_results": {"notes": ["In μΩ cm, the resistivity is 1207 times the transport coupling, λ_tr, over the square of the plasma energy in eV, times 0.96 for how fully 300 K excites the phonons, and times 0.93 for the rest: the current favours the states that scatter least, and the bands change within kT of the Fermi level. The rise with temperature and the value at 77 K are by Ziman's formula, which at 77 K lay 10 to 80% above the full Boltzmann equation in our tests.", "The mean free path isn't scaled to the converged plasma energy, and its convergence with the mesh for the Fermi surface wasn't checked. With an eighth of the points on the mesh for the Fermi surface, the resistivity comes out within 1%, and the wire's differs by under 1%. The full mesh's density of states is within 3% of the converged one. The phonons' own mesh wasn't refined. At q = (0, 0, 1.5) and q = (0.5, 0, 0.5) in the reciprocal axes of the cell that is given, where a distortion would double the primitive cell, the phonons are merely interpolated, so an instability there could be missed.", "The remaining notes are on the crystal's structure and ground state.", "Another structure of this formula, one from Alexandria in space group R-3m, lies 32 meV per atom below the crystal."]}, "run_times": {"this_property": ["r²SCAN single point (4 atoms, 121 k-points): 6 s on 4 vCPUs (Intel Xeon).", "r²SCAN relaxation (4 atoms, 512 k-points, 4 steps): 18 s on 4 vCPUs (Intel Xeon).", "r²SCAN relaxation (4 atoms, 2,700 k-points, 4 steps): 14 s on 16 vCPUs (Intel Xeon).", "r²SCAN DFPT electron–phonon coupling with its ground state, Boltzmann resistivity and Eliashberg equations (4 atoms, 432 k-points, 16-point q-mesh, 8,192-point fine k- and q-mesh): 12 min on 16 vCPUs (Intel Xeon).", "Together these used 3.3 vCPU-hours."]}}